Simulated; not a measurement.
{"material": "amorphous C₇₇Si₁₇N₆ at 2.705 g/cm³", "nominal_atomic_percent": {"C": 77.0, "N": 6.0, "Si": 17.0}, "how_its_cells_were_made": "Learned potentials (NEPs) cooled 6 melts of about 100 atoms (starting temperature 4400 to 4700 K) at 39 to 660 K/ps, at the stated density. Of several coolings of each, the amorphous one of lowest energy was annealed by the learned potential PET-MAD. The amorphous ones were 4 from NEP89. VASP, in r²SCAN+rVV10 without spin, then relaxed each glass's atoms at 0 K. Springs hindered gas molecules from forming while it was hot. The density is an input. So fast a quench leaves far more dangling bonds than a real film has, and the composition may really crystallise or unmix.", "caution": "Some of these results are doubtful; see the notes after them.", "cell": "Number 1 of 4. One cell's values scatter about the glass's.", "atoms_in_the_cell": {"C": 77, "N": 6, "Si": 17}, "structure": {"method": "A learned potential's quench, last relaxed in r²SCAN+rVV10 by our DFT code.", "cubic_cell_side_angstrom": 9.699, "positions_angstrom": {"C": [[6.71, 7.13, 6.52], [8.92, 9.04, 4.35], [3.77, 4.44, 7.62], [5.97, 3.19, 5.47], [1.5, 7.23, 6.78], [1.38, 5.61, 4.95], [7.95, 1.55, 3.1], [2.14, 0.21, 2.83], [7.14, 1.98, 6.79], [1.06, 6.01, 6.23], [8.58, 3.97, 3.91], [2.0, 8.47, 2.58], [1.46, 6.27, 1.52], [2.99, 1.03, 2.1], [4.23, 3.1, 1.8], [4.36, 8.7, 4.96], [8.2, 0.37, 2.31], [9.06, 0.29, 7.14], [3.0, 7.94, 4.89], [3.26, 4.0, 5.09], [4.95, 2.02, 5.36], [5.04, 9.51, 3.9], [7.34, 6.78, 3.88], [7.28, 2.44, 5.28], [6.15, 4.41, 9.62], [3.12, 9.18, 8.52], [1.81, 5.4, 0.43], [1.33, 1.51, 6.2], [1.0, 7.5, 8.12], [9.0, 3.71, 1.84], [4.45, 4.58, 1.8], [0.07, 4.53, 2.97], [4.97, 5.25, 0.57], [8.07, 4.26, 6.47], [4.82, 7.63, 2.35], [8.25, 8.84, 6.79], [0.33, 0.17, 4.7], [0.25, 0.68, 6.02], [7.32, 7.38, 5.23], [8.28, 3.61, 5.27], [3.33, 8.88, 7.08], [4.49, 6.67, 3.31], [3.45, 2.43, 5.5], [4.46, 9.23, 6.35], [6.71, 3.54, 6.89], [3.68, 4.98, 6.25], [1.27, 6.53, 3.84], [4.32, 0.25, 9.07], [1.1, 4.28, 9.66], [1.97, 7.73, 3.81], [4.52, 6.11, 5.93], [7.57, 6.86, 1.26], [4.54, 1.66, 8.38], [5.09, 9.0, 2.61], [6.98, 1.51, 4.18], [5.6, 6.28, 6.8], [0.32, 4.09, 8.57], [1.59, 0.69, 4.1], [8.24, 8.44, 5.44], [4.26, 7.05, 4.75], [0.69, 5.92, 2.7], [7.3, 1.13, 9.08], [1.88, 4.31, 4.57], [1.36, 3.86, 3.39], [5.66, 4.13, 4.42], [2.5, 8.03, 6.28], [7.28, 8.06, 7.57], [4.28, 5.27, 2.98], [1.99, 7.64, 1.43], [4.37, 4.36, 4.12], [3.07, 2.44, 2.24], [8.36, 8.83, 3.01], [5.64, 1.09, 4.31], [8.41, 2.86, 2.92], [7.85, 7.48, 2.73], [8.17, 1.48, 7.76], [2.22, 1.55, 5.1]], "N": [[9.28, 8.86, 0.03], [9.54, 6.65, 8.4], [5.22, 2.17, 1.34], [1.82, 3.04, 2.44], [1.54, 2.11, 7.4], [0.3, 1.57, 0.16]], "Si": [[0.05, 2.36, 8.3], [0.73, 2.92, 1.09], [5.91, 2.46, 9.47], [5.43, 1.04, 6.84], [7.51, 4.89, 1.25], [9.47, 5.27, 7.33], [8.58, 0.59, 0.59], [6.05, 8.97, 8.84], [8.41, 7.48, 9.36], [2.52, 7.65, 9.33], [4.53, 0.53, 1.3], [3.42, 5.55, 9.17], [0.73, 9.31, 8.5], [5.67, 7.08, 0.81], [3.24, 2.64, 7.46], [5.7, 4.72, 7.86], [6.97, 5.01, 3.5]]}}, "density": {"method": "It's an input.", "g_per_cm3": 2.71}, "pressure": {"method": "The static pressure at that density, in r²SCAN+rVV10 by our DFT code.", "known_error": "It was within 1.5 GPa of VASP's in 19 films. It depends on the quench, and isn't a prediction of a deposited film's stress.", "gpa": 0.0}, "thermal_conductivity": {"method": "Calculated by the harmonic theory of Allen and Feldman, in r²SCAN+rVV10 without spin, by our plane-wave PAW DFT code. That relaxed the cell's atoms again at its volume, to 0.003 eV/Å, and found its force constants by perturbation theory, at 500 eV and the k-point (¼, ¼, ¼). They were interpolated to 4×4×4 wavevectors. The long-ranged forces of the Born charges are left out in this cell, where the filled and empty levels at that k-point, which may be a defect's, lie within 0.5 eV, and the levels there are smeared by 0.05 eV. A mode's diffusivity sums its couplings to the others by the heat flux, and we gave that sum's delta function a Gaussian's standard deviation of 2.3 meV, which is four spacings of the lower half of the modes. The modes have Bose–Einstein statistics, and the structure is frozen at every temperature. Anharmonicity, the long free paths of sound waves, any electrons' heat and a film's interfaces are left out.", "known_error": "It failed its check, and can read far too low. For 17 films of silicon nitride, silicon and carbon at room temperature, it gave a median 0.7 of the measured value, and 0.4 to 1.0 for eight in ten. It told them apart no better than one constant does. Hydrogenated silicon came out at a third of the measured value, and a bulk diamond-like carbon at under a tenth. Three carbon films read 0.8 to 1.5 at room temperature, and 0.4 to 0.9 at 100 K.", "cautions": ["Some of these results are doubtful; see the notes after them."], "at_300_k_w_per_m_k": 1.39, "along_x_y_and_z_at_300_k_w_per_m_k": [1.15, 1.63, 1.38], "by_temperature_w_per_m_k": {"100 K": 0.458, "150 K": 0.773, "200 K": 1.03, "250 K": 1.23, "300 K": 1.39, "400 K": 1.6, "500 K": 1.73, "600 K": 1.81}, "notes_on_the_results": {"cautions": ["In this cell, halving or doubling the Gaussian changes the value at 100 K by 23%."]}}, "notes_on_the_results": {"caution": ["Some or all of this glass's cells have partly unmixed, into domains about as wide as a cell. So the values can depend on the cell's size, and needn't be a uniform glass's."], "remarks": ["2 of the 6 melts ended with crystallites or stacked layers, and are left out."]}, "run_times": ["r²SCAN+rVV10 relaxation, perturbation theory and Allen–Feldman sums in our DFT code (100 atoms): 391 s on 16 vCPUs (AMD EPYC)."]}